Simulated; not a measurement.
{"formula": "C14H10BrN3O3S", "space_group": "P-1", "property": "band gap", "method": {"name": "HSE06, without phonons or spin–orbit coupling, but for the values that name the coupling", "program": "dft", "known_error": ""}, "notes": ["HSE06's band edges were sought on its k-mesh, at points where the ground state's bands lie at or near their edges, and where its own levels pointed to a narrower gap. So a place that symmetry doesn't fix is usually taken from those bands, and is only rough.", "Coordinates of k are in the reciprocal axes of the conventional cell."], "values": {"band_gap_eV": 2.58, "gap_type": "indirect", "valence_top_at": "near k = (−0.39, 0.3, 0.26)", "conduction_bottom_at": "zone-boundary point k = (0.5, 0, 0.5)", "least_direct_gap_eV": 2.62, "least_direct_gap_at": "near k = (0.43, −0.14, 0.45)", "band_gap_with_spin_orbit_eV": 2.57}, "structure": {"cell": {"a": 6.963, "b": 8.798, "c": 11.883, "alpha": 86.94, "beta": 74.72, "gamma": 88.43}, "sites": [["C", "2i", 0.0393, 0.2671, 0.0506], ["C", "2i", 0.0511, 0.8842, 0.5934], ["C", "2i", 0.0567, 0.5284, 0.8183], ["C", "2i", 0.0964, 0.9631, 0.6806], ["C", "2i", 0.1083, 0.6432, 0.8812], ["C", "2i", 0.1427, 0.5013, 0.1724], ["C", "2i", 0.1998, 0.8024, 0.5185], ["C", "2i", 0.2158, 0.4389, 0.739], ["C", "2i", 0.2368, 0.2969, 0.045], ["C", "2i", 0.2884, 0.9616, 0.6945], ["C", "2i", 0.2914, 0.414, 0.1031], ["C", "2i", 0.311, 0.3671, 0.531], ["C", "2i", 0.3927, 0.7986, 0.5316], ["C", "2i", 0.4365, 0.8792, 0.6197], ["H", "2i", 0.003, 0.1752, 0.0031], ["H", "2i", 0.0985, 0.115, 0.4165], ["H", "2i", 0.0716, 0.4931, 0.611], ["H", "2i", 0.1652, 0.7393, 0.4505], ["H", "2i", 0.1829, 0.5938, 0.2179], ["H", "2i", 0.2633, 0.665, 0.8744], ["H", "2i", 0.3231, 0.0235, 0.7628], ["H", "2i", 0.4462, 0.436, 0.0957], ["H", "2i", 0.414, 0.1208, 0.3701], ["H", "2i", 0.4824, 0.2892, 0.6321], ["O", "2i", 0.346, 0.0876, 0.9352], ["O", "2i", 0.3574, 0.38, 0.7688], ["O", "2i", 0.4324, 0.7618, 0.0362], ["N", "2i", 0.1881, 0.4322, 0.6286], ["N", "2i", 0.3945, 0.2005, 0.976], ["N", "2i", 0.4618, 0.2811, 0.5505], ["S", "2i", 0.2649, 0.4056, 0.4014], ["Br", "2i", 0.1107, 0.9286, 0.2158]], "relaxed_in": "r²SCAN+rVV10", "starting_structure": "a measured one from the Crystallography Open Database"}, "ground_state": {"method": "r²SCAN+rVV10", "program": "dft", "energy_above_hull_meV_per_atom": 354, "band_gap_eV": 1.8, "magnetic_order": "none"}, "notes_on_the_results": {"notes": ["At their nearest, the two edges' k-points lie 0.29 Å⁻¹ apart.", "The gap with spin–orbit coupling is HSE06's, less the 0.01 eV that the coupling takes from the gap in r²SCAN on this structure."]}, "run_times": {"this_property": ["HSE06 single point with band energies (64 atoms, 18 k-points, bands at 8 k-points): 74 s on 32 vCPUs (Intel Xeon).", "r²SCAN single point, 2 runs (64 atoms): 12 s (18 k-points) and 43 s (72 k-points) on 16 vCPUs (Intel Xeon).", "r²SCAN single point with band energies, 4 runs (64 atoms, 18 k-points): from 20 s (bands at 15 k-points) to 52 s (bands at 96 k-points) on 16 vCPUs (Intel Xeon), summing to 2.1 min.", "r²SCAN+SOC single point with band energies (64 atoms, 18 k-points, with a search for the band edges over many further k-points): 69 s on 16 vCPUs (Intel Xeon).", "Together these used 1.8 vCPU-hours.", "Of these, the runs added for a study of the band edges with spin–orbit coupling (methods run: r²SCAN, r²SCAN+SOC) used 67 vCPU-minutes.", "A calculation may also rest on runs that weren't added for it."]}}